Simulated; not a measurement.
{"film": "amorphous In–Ga–Zn oxide (In:Ga:Zn = 1:1:2)", "defect": "one N in place of an O", "series": "N atoms in place of O in amorphous In–Ga–Zn oxide (In:Ga:Zn = 1:1:2), from site to site", "method": "Plane-wave PAW DFT in our DFT code, at the one k-point (¼, ¼, ¼) and at the film's own fixed lattice. r²SCAN found the structures, with the middle of a smooth cutoff at 330 eV in the searches and then at 540 eV. HSE06, DD-PBE0 and HISS are single points at those structures, at 510 eV. DD-PBE0 has 1/ε∞ = 0.28 of exact exchange, by the film's calculated ε∞, and HISS is a double range-separated hybrid. An even number of electrons was relaxed without spin, and then tested for a lower magnetic state in r²SCAN, but not in the hybrids. \"HSE06, relaxed\" is no single point, but has each structure converged again in HSE06. At each charge DFT relaxed starting structures about the site. Where a first round of those gave a form of the wanted sort, with an even number of electrons, a learned potential proposed more. The lowest form of that sort was taken, which needn't be the lowest in the cell. Where hops were searched, it then settled, step by step, into any lower minimum that it reaches with its charge kept, either over less than 0.2 eV or, if that minimum is no hop away, by a way no higher than its lowest hop. The film wasn't annealed about it. At −1 it's the ion N³⁻ at the chosen O's site, or within 2.5 Å of it. At 0 that N has one hole, and at +1 it's bonded to a neighbouring O, wherever the two then lie. A lone N with two holes, or one that is bonded to several O, wasn't searched. A single hole counts as trapped if two atoms have at least 0.45 of its spin in r²SCAN, by Hirshfeld's moments. r²SCAN tends to spread a hole, and to distort the film too little about it. It may find none where a hybrid would, and the hybrids' single points may bind one too weakly. That, or a missed form, would make the correlation energy U too low. A formation energy has the Fermi level at the same method's conduction edge, counts N from ½N₂ and O from ½O₂ at rest, and has Kumagai and Oba's correction for a charge's images. A level (q/q′) is the Fermi level at which those charges' lowest forms tie. Unless they say otherwise, levels are counted from the same method's conduction edge in the perfect cell, with its atoms at rest, so a positive one is in the band. The valence edge is that cell's highest filled level, and a level under it means that the holes would rather be in the band. Two charges' forms may lie at different places, and what is calculated from both then includes the energy of that move. The edges are from a 2×2×2 mesh through Γ. Electrons that spread over more than a quarter of the atoms are the band's, and give no value. Atoms' charges and spins, lengths and harmonic wavenumbers are r²SCAN's, the last with all but the defect's own atoms held. A free energy adds the ideal gases, those atoms' modes and an O₂'s spin states, less the chosen O's three modes for each O of the film that those atoms include or replace, and no other change in the film's vibrations or edges. To see whether the glass itself had relaxed, each of r²SCAN's forms was undone and relaxed, which can miss a gain. A form one hop away wasn't, and may include one. It's the end of a hop that was recorded, and others may end lower. In, Ga and Zn count as bonded to O, F or N within 2.65, 2.35 and 2.5 Å, and to Cl within 0.35 more. Two anions are bonded within 2.1 Å, or 2.3 with Cl. A metal's count of O leaves out an added O₂. Its bond to O is broken or made if it passes that length by 0.15 Å on both sides. Coordinates are in Å from the middle of the defect's anions, or from the O that has most of a lone hole, as are a form's distances to the chosen site and to other forms. The film's change leaves out any atom that is added or taken out, with its bonds.", "film's_making": "The film is modelled by 8 cubic, periodic and stoichiometric cells of 162 atoms, with no surface and no hydrogen of their own. A learned potential cooled each from a melt, at 30 K/ps from 1,900 to 700 K, at no pressure. Most compositions were cooled more slowly, but those like this one then tend to crystallise. r²SCAN relaxed the cells to zero pressure, though a cube keeps a shear stress of about 1 GPa, and aged them: it put a vacancy (neutral, and +2) or a proton at each O, or a hydride beside each metal atom, relaxed, undid that and relaxed again, and kept any form that was over 0.04 eV lower with no O–O or metal–metal bond. A wider search can still find lower ones. A sputtered or ALD film isn't made so, and its structure may differ.", "known_errors": "At 30 sites of ten such defects in three compositions, r²SCAN's search was repeated with up to twice the starts and other random shakes. Of their 55 forms, 51 kept their energy within 0.05 eV. The other four differed by 0.3 to 0.5 eV (20 to 35% of r²SCAN's mean gap), two each way, so a search can miss a lower form. In cells four times as large, relaxed again in r²SCAN at the lower cutoff and with no new search, 55 formation energies moved by 0.13 eV, and 39 levels by 0.12 (root mean squares; both about 9% of that gap). Those of charged added O, of two holes and of two trapped electrons moved by up to 0.5. At the same structures, 16 r²SCAN levels differed in VASP by 0.04 eV, and 47 formation energies by 0.08 (root mean squares; 3 and 6% of that gap). From each method's conduction edge, 27 two-electron levels of added O, and of N, F or Cl in an O's place, lay on average 0.60 eV higher in r²SCAN than in the RPA with G₀W₀'s edge, and 0.42 higher in HSE06 (20 and 14% of G₀W₀'s gap). DD-PBE0's and HISS's differed from the RPA's by 2 and 4% of it (root mean squares).", "lab_check": "No energy or level of this defect in an amorphous film was compared with a measurement, so those and their trends with composition are unchecked. In crystals, the enthalpies of making Zn₃N₂, GaN and InN from their metals' oxides and N₂, with O₂ given off, were compared with measured ones, at 298 K and with r²SCAN's harmonic modes. HSE06's were 8% too low (0.39 eV for each N; a root mean square), which misses our bar of 0.2 eV, DD-PBE0's 8%, r²SCAN's 6% and HISS's 3%. HSE06's changes between metals were off by 22% of the measured changes, within our bar of 50%. In crystalline ZnO, the (0/−1) level's depth under the conduction edge was compared with a measured optical threshold. HSE06's was 45% too shallow (0.95 eV), which misses our bar of 0.3 eV, r²SCAN's 72%, DD-PBE0's 30% and HISS's 27%, though a threshold can overstate a level's depth. There HSE06 puts most of the neutral form's hole on N, as is observed. The level's change between oxides is unchecked. HSE06's gap of amorphous InGaZnO₄ is 21% under measured ones, and DD-PBE0's and HISS's are 8 to 9% over.", "cell": {"atoms": "In18 Ga18 Zn36 O90", "side_Å": 12.79, "film's_density_g/cm³": 5.67}, "site": "cell 2, site 126 (In3Zn), an O that was chosen at random, apart from its cell's others", "that_O_in_the_perfect_film": {"its_metals_(and_how_many_O_each_has)": "Zn at 1.97 Å (4 O), In at 2.12 Å (5 O), In at 2.17 Å (6 O), In at 2.30 Å (5 O)", "Bader_charge_e": -1.28, "electron's_potential_energy_over_the_mean_at_O_eV": -0.23, "atoms_within_3.5_Å_of_it_xyz": "O 0.00 0.00 0.00; Zn 1.40 -0.54 1.27; In 0.82 -1.02 -1.67; In -2.01 -0.49 0.66; In -0.55 1.77 -1.36; O -0.62 0.15 -2.70; O -2.12 1.79 -0.08; O 0.23 -2.83 -0.73; O 0.72 0.15 2.88; O -2.42 -1.59 -1.14; O 3.13 -0.30 0.53; O 2.25 0.34 -2.31; O 1.31 2.77 -1.18; O 1.40 -2.60 1.88"}, "cell's_gap_eV": {"r²SCAN": 1.35, "HSE06": 2.46, "DD-PBE0": 3.45, "HISS": 3.37, "HSE06, relaxed": 2.51}, "calculated_static_permittivity_in_the_correction": 11.5, "charges": [{"charge": "+1", "starting_structures": "33", "it_is": "N bonded to an O", "bonds": ["O–N at 1.510 Å"], "its_anions": [{"atom": "O", "its_metals_(and_how_many_O_each_has)": "Ga at 1.92 Å (4 O), In at 2.11 Å (5 O)", "Bader_charge_e": -0.93}, {"atom": "N", "its_metals_(and_how_many_O_each_has)": "Zn at 1.98 Å (3 O), In at 2.09 Å (3 O), In at 2.23 Å (5 O)", "Bader_charge_e": -0.81}], "from_the_chosen_site_Å": 1.96, "film's_change": {"furthest_move": "Zn by 1.05 Å", "move_over_0.5_Å": "1 Zn and 1 In", "bonds_broken": "1 Zn–O", "bonds_made": "1 Zn–O"}, "atoms_within_3.5_Å_xyz": "O -0.01 -0.73 -0.17; N 0.01 0.73 0.17; In 0.86 1.42 -1.61; Zn 1.44 1.13 1.49; Ga 0.81 -2.03 0.98; In -1.64 -1.55 -1.24; In -2.04 1.35 0.83; O -2.55 0.37 -1.02; O 1.46 -0.81 2.22; O -1.97 -0.40 2.29; O 1.72 -0.03 -2.84; O 2.23 -2.58 -0.01", "its_own_atoms'_wavenumbers_cm⁻¹": [790, 614, 593, 518, 341, 233], "formation_energy_eV": {"r²SCAN": 5.48, "HSE06": 5.62, "DD-PBE0": 6.09, "HISS": 6.25, "HSE06, relaxed": 5.62}, "of_which_the_images'_correction_in_r²SCAN_eV": 0.12, "to_add_for_a_free_energy_eV": {"against": "1 bar of N₂ and 0.2 bar of O₂", "100 °C": -0.05}}, {"charge": "0", "starting_structures": "7, of which 1 shared their charge with a band, or had no bond to hold it", "its_anions": [{"atom": "N", "its_metals_(and_how_many_O_each_has)": "Zn at 1.96 Å (3 O), In at 2.17 Å (5 O), In at 2.18 Å (4 O), In at 2.27 Å (4 O)", "Bader_charge_e": -1.22, "spin": 0.6}], "atoms_with_at_least_0.1_of_the_hole's_spin": [{"atom": "N", "its_metals_(and_how_many_O_each_has)": "Zn at 1.96 Å (3 O), In at 2.17 Å (5 O), In at 2.18 Å (4 O), In at 2.27 Å (4 O)", "Bader_charge_e": -1.22, "spin": 0.6, "is_the_defect's_own_atom": true}, {"atom": "O", "its_metals_(and_how_many_O_each_has)": "Zn at 1.88 Å (3 O), In at 2.14 Å (5 O), In at 2.28 Å (6 O), In at 2.58 Å (6 O)", "Bader_charge_e": -1.24, "spin": 0.12, "from_the_first_Å": 2.86, "is_the_defect's_own_atom": false}], "from_the_chosen_site_Å": 0.07, "film's_change": {"furthest_move": "Zn by 0.09 Å"}, "atoms_within_3.5_Å_xyz": "N 0.00 0.00 0.00; Zn 1.41 -0.65 1.20; In -2.00 -0.54 0.65; In 0.91 -1.04 -1.69; In -0.52 1.74 -1.37; O -0.57 0.08 -2.72; O -2.15 1.84 -0.14; O 0.74 0.17 2.76; O 0.27 -2.87 -0.80; O -2.41 -1.63 -1.18; O 3.16 -0.37 0.51; O 1.34 2.77 -1.25; O 2.30 0.34 -2.38", "formation_energy_eV": {"r²SCAN": 4.65, "HSE06": 4.79, "DD-PBE0": 4.82, "HISS": 4.93, "HSE06, relaxed": 4.77}}, {"charge": "−1", "starting_structures": "22", "it_is": "a nitride ion", "its_anions": [{"atom": "N", "its_metals_(and_how_many_O_each_has)": "Zn at 1.90 Å (3 O), In at 2.09 Å (4 O), In at 2.12 Å (5 O), In at 2.18 Å (4 O)", "Bader_charge_e": -1.51}], "from_the_chosen_site_Å": 0.06, "film's_change": {"furthest_move": "Zn by 0.15 Å"}, "atoms_within_3.5_Å_xyz": "N 0.00 0.00 0.00; Zn 1.39 -0.44 1.23; In 0.79 -1.03 -1.64; In -1.94 -0.55 0.68; In -0.49 1.69 -1.29; O -0.66 0.13 -2.76; O -2.14 1.87 -0.08; O 0.80 0.12 2.94; O 0.27 -2.98 -0.78; O -2.44 -1.66 -1.14; O 3.19 -0.30 0.60; O 2.26 0.33 -2.32; O 1.37 2.78 -1.16", "its_own_atoms'_wavenumbers_cm⁻¹": [656, 598, 446], "highest_filled_Kohn–Sham_level,_where_it's_over_the_valence_edge_and_lies_at_the_defect,_from_the_conduction_edge_eV": {"r²SCAN": -0.73, "HSE06": -1.72, "DD-PBE0": -2.68, "HISS": -2.51, "HSE06, relaxed": -1.75}, "formation_energy_eV": {"r²SCAN": 3.94, "HSE06": 3.66, "DD-PBE0": 3.27, "HISS": 3.47, "HSE06, relaxed": 3.62}, "of_which_the_images'_correction_in_r²SCAN_eV": 0.14, "to_add_for_a_free_energy_eV": {"against": "1 bar of N₂ and 0.2 bar of O₂", "100 °C": -0.05}}], "between_the_charges'_forms_in_r²SCAN_Å": {"+1 and 0": 2.0, "+1 and −1": 2.0, "0 and −1": 0.1}, "levels_from_the_conduction_edge_eV": {"(+1/−1)": {"r²SCAN": -0.77, "HSE06": -0.98, "DD-PBE0": -1.41, "HISS": -1.39, "HSE06, relaxed": -1.0}, "(+1/0)": {"r²SCAN": -0.82, "HSE06": -0.82, "DD-PBE0": -1.27, "HISS": -1.32, "HSE06, relaxed": -0.85}, "(0/−1)": {"r²SCAN": -0.71, "HSE06": -1.13, "DD-PBE0": -1.55, "HISS": -1.46, "HSE06, relaxed": -1.14}}, "those_levels_over_the_valence_edge_eV": {"(+1/−1)": {"r²SCAN": 0.59, "HSE06": 1.49, "DD-PBE0": 2.04, "HISS": 1.98, "HSE06, relaxed": 1.51}, "(+1/0)": {"r²SCAN": 0.53, "HSE06": 1.64, "DD-PBE0": 2.18, "HISS": 2.05, "HSE06, relaxed": 1.66}, "(0/−1)": {"r²SCAN": 0.65, "HSE06": 1.33, "DD-PBE0": 1.9, "HISS": 1.91, "HSE06, relaxed": 1.36}}, "correlation_energy_U,_the_second_electron's_level_less_the_first's_eV": {"r²SCAN": 0.12, "HSE06": -0.31, "DD-PBE0": -0.29, "HISS": -0.14, "HSE06, relaxed": -0.3}, "stablest_of_these_charges_at_the_conduction_edge,_before_any_hop": {"r²SCAN": "−1", "HSE06": "−1", "DD-PBE0": "−1", "HISS": "−1", "HSE06, relaxed": "−1"}, "those_methods_agree_on_it": true, "formation_energy_of_this_site's_bare_vacancy,_before_any_settling_elsewhere,_by_charge_eV": {"+2": {"r²SCAN": 2.92, "HSE06": 3.23, "DD-PBE0": 4.14, "HISS": 4.36, "HSE06, relaxed": 3.28}, "0": {"r²SCAN": 3.55, "HSE06": 3.39, "DD-PBE0": 3.49, "HISS": 3.94, "HSE06, relaxed": 3.39}}, "energy_of_filling_it_from_½N₂,_with_electrons_at_the_conduction_edge_eV": {"from charge 0 to −1": {"r²SCAN": 0.4, "HSE06": 0.26, "DD-PBE0": -0.22, "HISS": -0.47, "HSE06, relaxed": 0.24}, "from charge +2 to −1": {"r²SCAN": 1.02, "HSE06": 0.43, "DD-PBE0": -0.87, "HISS": -0.89, "HSE06, relaxed": 0.34}}, "note_on_the_runs": "A run of rough relaxations has up to four, with the time of all and the steps of the longest.", "run_times": ["rough r²SCAN relaxations of a search, in our DFT code, 31 runs (162 atoms): 55 to 1,473 s each on 4 vCPUs (AMD EPYC, Intel Xeon).", "relaxations with a learned potential, and not DFT, 2 runs (162 atoms): 3 to 6 s each on one shared H100.", "r²SCAN relaxation and single point, in our DFT code, 4 runs (162 atoms): 222 to 561 s each on 8 vCPUs (AMD EPYC, Intel Xeon).", "single points in HSE06, DD-PBE0, HISS, with the search for lower states, in our DFT code, 3 runs (162 atoms): 41 to 116 s each on one H100.", "HSE06 relaxation and single point, in our DFT code, 3 runs (162 atoms): 24 to 53 s each on one H100.", "r²SCAN force constants by finite differences, in our DFT code, 3 runs (162 atoms): 193 to 334 s each on 8 vCPUs (AMD EPYC).", "the molecule N₂ in each method, with its modes, in our DFT code (2 atoms): 185 s on 8 vCPUs (Intel Xeon).", "the molecule O₂ in each method, in our DFT code (2 atoms): 54 s on one H200.", "rough r²SCAN relaxations of a search, in our DFT code (162 atoms): 45 s on 8 vCPUs (AMD EPYC).", "single points in HSE06, DD-PBE0, HISS, with the search for lower states, in our DFT code (162 atoms): 46 s on one H200.", "HSE06 relaxation and single point, in our DFT code (162 atoms): 19 s on one H200.", "single points in r²SCAN, HSE06, DD-PBE0, HISS, with the search for lower states, in our DFT code (162 atoms): 120 s on one H200.", "single points in HSE06, with the search for lower states, in our DFT code (162 atoms): 39 s on one H200."]}